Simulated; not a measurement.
{"formula": "K2Sn2O3", "space_group": "I2_13", "property": "surface energy and band edges", "of": {"face": "(2 1 1)", "terminations": ["O (out of KSnO), with Sn at 0.09 Å beneath it as cut", "KSn (out of KSnO), with 2 O at 0.70 Å beneath it as cut"]}, "method": {"name": "r²SCAN on a slab, with HSE06 for the band edges that are marked so", "program": "dft", "known_error": "In our tests on ten faces, ionisation energies were on average 0.4 eV off in HSE06 and 0.8 in r²SCAN, and up to 1.1 and 1.7 too low (MgO), and seven faces' affinities 0.3 and 0.4 eV off on average, and up to 0.9 and 1.2; the surface energy is untested."}, "notes": ["The band edges are the crystal's own, and leave out the face's states in the gap, which either side may hold.", "The cut shares one plane's atoms unevenly between the two sides, and a face that ends in a whole plane can have very different values.", "The cut breaks 9.3 K–O (2.87 to 2.95 Å) and 2.3 Sn–O (2.06 Å) bonds per nm², for the two new faces together.", "The slab's two sides differ, so its energy and stress are their means, and any pair of numbers is in the order of the terminations.", "The slab is bare and stoichiometric. A learned potential (PET-OMat) chose its cut and starting positions, from which r²SCAN relaxed it, with its middle held. A reconstruction may have been missed.", "The values leave out spin–orbit coupling.", "The remaining notes are on the crystal's structure and ground state.", "The gap in r²SCAN is typically 20 to 30% too narrow, by our tests."], "caution": "Some of these results are doubtful; see the notes after them.", "structure": {"cell": {"a": 8.362}, "sites": [["K", "8a", 0.0093, 0.0093, 0.0093], ["Sn", "8a", 0.2449, 0.2449, 0.2449], ["O", "12b", 0.2668, 0, 0.25]], "relaxed_in": "r²SCAN", "starting_structure": "a calculated one from the Materials Project", "slab": {"atoms": 70, "thickness_A": 17.1, "surface_cell": {"a": 7.24, "b": 11.83, "gamma": 90.0}}}, "values": {"mean_surface_energy_J_per_m2": 0.58, "ionisation_energy_eV": [3.25, 3.4], "electron_affinity_eV": [1.74, 1.89], "ionisation_energy_hse06_eV": [3.37, 3.55], "electron_affinity_hse06_eV": [1.51, 1.69], "empty_surface_states_below_conduction_bottom_eV": 0.93, "mean_tensile_surface_stress_averaged_over_directions_N_per_m": -0.1, "outer_atoms_move_out_from_slab_middle_A": [{"O": -0.24}, {"Sn": -0.07, "K": -0.17}]}, "ground_state": {"method": "r²SCAN", "program": "dft", "energy_above_hull_meV_per_atom": 0, "magnetic_order": "none"}, "notes_on_the_results": {"notes": ["The surface stress isn't converged with thickness: a thinner slab gives 0.2 N/m.", "Another cut of this face, which the learned potential puts about as low or lower, wasn't calculated to the end or failed a check."]}, "run_times": {"this_property": ["The learned potential PET-OMat, first guess at the structure, which DFT may not use (14 atoms): 7 s on 4 vCPUs (AMD EPYC).", "The learned potential PET-OMat, screening and relaxations of candidate slabs, 3 runs (at most 128 atoms): from 79 s (1 face) to 9.6 min (9 faces) on 16 vCPUs (AMD EPYC), summing to 14 min.", "r²SCAN single point, 24 runs: from 8 s (28 atoms, 9 k-points, cell with vacuum) to 7.5 min (70 atoms, 40 k-points, cell with vacuum) on 16 vCPUs, summing to 44 min.", "r²SCAN single point, 9 runs: from 18 s (14 atoms, 54 k-points) to 1.8 min (14 atoms, 120 k-points) on 4 vCPUs (Intel Xeon), summing to 7.6 min.", "r²SCAN relaxation in a fixed cell, 10 runs (cell with vacuum): from 27 s (42 atoms, 4 k-points, 6 steps) to 4.2 min (84 atoms, 8 k-points, 6 steps) on 16 vCPUs (Intel Xeon), summing to 16 min.", "r²SCAN single point with band energies, 5 runs (cell with vacuum): from 60 s (42 atoms, 16 k-points, bands at 20 k-points) to 7.1 min (84 atoms, 12 k-points, bands at 17 k-points) on 16 vCPUs (Intel Xeon), summing to 18 min.", "r²SCAN single point with band energies, 2 runs (14 atoms, bands at 1 k-point): 14 s (3×3×3 k-mesh) and 17 s (32 k-points) on 4 vCPUs (Intel Xeon).", "HSE06 single point with band energies (14 atoms, 32 k-points, bands at 1 k-point): 31 s on 16 vCPUs (AMD EPYC).", "HSE06 single point, 5 runs (cell with vacuum): from 82 s (42 atoms, 4 k-points) to 8.7 min (56 atoms, 6 k-points) on 16 vCPUs (Intel Xeon), summing to 17 min.", "Together these used 30 vCPU-hours.", "These runs were for 6 cuts of its faces together."]}}